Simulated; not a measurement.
{"series": "dissociative adsorption, as the cover of the other sites changes (reaction: Si₃H₈(g) → Si₂H₅* + SiH₃*; crystal: Ge; face: (001)-2×1; at the two atoms of one dimer (bare Ge and bare Ge))", "what_changes": "the cover of the other sites", "about": "These values are gathered from the members' own records, and the series may have further members that aren't given here. A pair of members is compared in the methods that have both. The methods disagree on it if two put it in opposite orders, each by more than any stated margin, and it's otherwise too close to tell if one is within that margin. Signs are counted likewise. A percentage is null where the mean size is within the margin. Agreement between methods doesn't show that they're right.", "quantities": [{"quantity": "the barrier from the lowest earlier minimum on the surface to the saddle, in eV", "methods_and_checks": ["Plane-wave PAW DFT on slabs in the DFT code, with no zero-point terms. A learned potential proposed the structures, r²SCAN+rVV10 converged them, and any other method is a single point on those. This sort of step missed our check against measurements. Against 3 measured activation energies of hydrides' and HCl's sticking on Si(001) and Ge(001), with zero-point terms added and the lowest of our mechanisms for each, r²SCAN+rVV10 was off by 0.33 eV on average (98% of their mean size), and too low in each. On the same structures the error was 0.26 eV (77%) in HSE06-D3(BJ), 0.21 eV (62%) in rev-vdW-DF2, 0.19 eV (57%) in RPBE. An apparent activation energy of sticking is only a rough measure of the saddle's energy from the gas. RPBE has no dispersion term, so can put a state that dispersion binds, as it does a large adsorbed molecule, far too high. The methods' agreement is therefore also counted without it. A value “on a cluster” is a hybrid's on the slab, corrected to the named method on a cluster that is cut from it, and so isn't independent of that hybrid's."], "members": [{"member": "Cl", "note": "Its own record lists a doubt.", "r²SCAN+rVV10": 0.46, "HSE06-D3(BJ)": 0.39, "rev-vdW-DF2": 0.5, "RPBE": 0.81, "ωB97M-V on a cluster": 0.44}, {"member": "H", "note": "Its own record lists a doubt.", "r²SCAN+rVV10": 0.31, "HSE06-D3(BJ)": 0.21, "rev-vdW-DF2": 0.34, "RPBE": 0.82, "ωB97M-V on a cluster": 0.26}], "agreement": {"margin": 0.03, "all methods but RPBE and ωB97M-V on a cluster": {"on_each_member's_sign": {"agree": 2, "disagree": 0}, "on_each_pair's_order": {"agree": 1, "disagree": 0}}, "all methods": {"on_each_member's_sign": {"agree": 2, "disagree": 0}, "on_each_pair's_order": {"agree": 0, "disagree": 0, "too_close_to_tell": 1}}, "HSE06-D3(BJ) against r²SCAN+rVV10": {"on_each_member's_sign": {"agree": 2, "disagree": 0}, "on_each_pair's_order": {"agree": 1, "disagree": 0}, "mean_difference": -0.085, "mean_absolute_difference_as_percent_of_the_mean_size": 22.1, "mean_absolute_difference_in_changes_between_members_as_percent_of_their_mean_size": 20.0}, "rev-vdW-DF2 against r²SCAN+rVV10": {"on_each_member's_sign": {"agree": 2, "disagree": 0}, "on_each_pair's_order": {"agree": 1, "disagree": 0}, "mean_difference": 0.035, "mean_absolute_difference_as_percent_of_the_mean_size": 9.1, "mean_absolute_difference_in_changes_between_members_as_percent_of_their_mean_size": 6.7}, "RPBE against r²SCAN+rVV10": {"on_each_member's_sign": {"agree": 2, "disagree": 0}, "on_each_pair's_order": {"agree": 0, "disagree": 0, "too_close_to_tell": 1}, "mean_difference": 0.43, "mean_absolute_difference_as_percent_of_the_mean_size": 111.7, "mean_absolute_difference_in_changes_between_members_as_percent_of_their_mean_size": 106.7}, "ωB97M-V on a cluster against r²SCAN+rVV10": {"on_each_member's_sign": {"agree": 2, "disagree": 0}, "on_each_pair's_order": {"agree": 1, "disagree": 0}, "mean_difference": -0.035, "mean_absolute_difference_as_percent_of_the_mean_size": 9.1, "mean_absolute_difference_in_changes_between_members_as_percent_of_their_mean_size": 20.0}}}, {"quantity": "the largest rise on the whole way from the reactants to the products, any desorption included, in eV", "methods_and_checks": ["Plane-wave PAW DFT on slabs in the DFT code, with no zero-point terms. A learned potential proposed the structures, r²SCAN+rVV10 converged them, and any other method is a single point on those. This sort of step missed our check against measurements. Against 3 measured activation energies of hydrides' and HCl's sticking on Si(001) and Ge(001), with zero-point terms added and the lowest of our mechanisms for each, r²SCAN+rVV10 was off by 0.33 eV on average (98% of their mean size), and too low in each. On the same structures the error was 0.26 eV (77%) in HSE06-D3(BJ), 0.21 eV (62%) in rev-vdW-DF2, 0.19 eV (57%) in RPBE. An apparent activation energy of sticking is only a rough measure of the saddle's energy from the gas. RPBE has no dispersion term, so can put a state that dispersion binds, as it does a large adsorbed molecule, far too high. The methods' agreement is therefore also counted without it. A value “on a cluster” is a hybrid's on the slab, corrected to the named method on a cluster that is cut from it, and so isn't independent of that hybrid's."], "members": [{"member": "Cl", "note": "Its own record lists a doubt.", "r²SCAN+rVV10": 0.46, "HSE06-D3(BJ)": 0.39, "rev-vdW-DF2": 0.5, "RPBE": 0.9, "ωB97M-V on a cluster": 0.44}, {"member": "H", "note": "Its own record lists a doubt.", "r²SCAN+rVV10": 0.31, "HSE06-D3(BJ)": 0.21, "rev-vdW-DF2": 0.34, "RPBE": 0.99, "ωB97M-V on a cluster": 0.26}], "agreement": {"margin": 0.03, "all methods but RPBE and ωB97M-V on a cluster": {"on_each_member's_sign": {"agree": 2, "disagree": 0}, "on_each_pair's_order": {"agree": 1, "disagree": 0}}, "all methods": {"on_each_member's_sign": {"agree": 2, "disagree": 0}, "on_each_pair's_order": {"agree": 0, "disagree": 1}}, "HSE06-D3(BJ) against r²SCAN+rVV10": {"on_each_member's_sign": {"agree": 2, "disagree": 0}, "on_each_pair's_order": {"agree": 1, "disagree": 0}, "mean_difference": -0.085, "mean_absolute_difference_as_percent_of_the_mean_size": 22.1, "mean_absolute_difference_in_changes_between_members_as_percent_of_their_mean_size": 20.0}, "rev-vdW-DF2 against r²SCAN+rVV10": {"on_each_member's_sign": {"agree": 2, "disagree": 0}, "on_each_pair's_order": {"agree": 1, "disagree": 0}, "mean_difference": 0.035, "mean_absolute_difference_as_percent_of_the_mean_size": 9.1, "mean_absolute_difference_in_changes_between_members_as_percent_of_their_mean_size": 6.7}, "RPBE against r²SCAN+rVV10": {"on_each_member's_sign": {"agree": 2, "disagree": 0}, "on_each_pair's_order": {"agree": 0, "disagree": 1}, "mean_difference": 0.56, "mean_absolute_difference_as_percent_of_the_mean_size": 145.5, "mean_absolute_difference_in_changes_between_members_as_percent_of_their_mean_size": 160.0}, "ωB97M-V on a cluster against r²SCAN+rVV10": {"on_each_member's_sign": {"agree": 2, "disagree": 0}, "on_each_pair's_order": {"agree": 1, "disagree": 0}, "mean_difference": -0.035, "mean_absolute_difference_as_percent_of_the_mean_size": 9.1, "mean_absolute_difference_in_changes_between_members_as_percent_of_their_mean_size": 20.0}}}, {"quantity": "the saddle's energy from the gas, in eV", "methods_and_checks": ["Plane-wave PAW DFT on slabs in the DFT code, with no zero-point terms. A learned potential proposed the structures, r²SCAN+rVV10 converged them, and any other method is a single point on those. This sort of step missed our check against measurements. Against 3 measured activation energies of hydrides' and HCl's sticking on Si(001) and Ge(001), with zero-point terms added and the lowest of our mechanisms for each, r²SCAN+rVV10 was off by 0.33 eV on average (98% of their mean size), and too low in each. On the same structures the error was 0.26 eV (77%) in HSE06-D3(BJ), 0.21 eV (62%) in rev-vdW-DF2, 0.19 eV (57%) in RPBE. An apparent activation energy of sticking is only a rough measure of the saddle's energy from the gas. RPBE has no dispersion term, so can put a state that dispersion binds, as it does a large adsorbed molecule, far too high. The methods' agreement is therefore also counted without it. A value “on a cluster” is a hybrid's on the slab, corrected to the named method on a cluster that is cut from it, and so isn't independent of that hybrid's."], "members": [{"member": "Cl", "note": "Its own record lists a doubt.", "r²SCAN+rVV10": -0.6, "HSE06-D3(BJ)": -0.83, "rev-vdW-DF2": -0.47, "RPBE": 0.9, "ωB97M-V on a cluster": -0.72}, {"member": "H", "note": "Its own record lists a doubt.", "r²SCAN+rVV10": -0.21, "HSE06-D3(BJ)": -0.51, "rev-vdW-DF2": -0.14, "RPBE": 0.99, "ωB97M-V on a cluster": -0.4}], "agreement": {"margin": 0.03, "all methods but RPBE and ωB97M-V on a cluster": {"on_each_member's_sign": {"agree": 2, "disagree": 0}, "on_each_pair's_order": {"agree": 1, "disagree": 0}}, "all methods": {"on_each_member's_sign": {"agree": 0, "disagree": 2}, "on_each_pair's_order": {"agree": 1, "disagree": 0}}, "HSE06-D3(BJ) against r²SCAN+rVV10": {"on_each_member's_sign": {"agree": 2, "disagree": 0}, "on_each_pair's_order": {"agree": 1, "disagree": 0}, "mean_difference": -0.265, "mean_absolute_difference_as_percent_of_the_mean_size": 65.4, "mean_absolute_difference_in_changes_between_members_as_percent_of_their_mean_size": 17.9}, "rev-vdW-DF2 against r²SCAN+rVV10": {"on_each_member's_sign": {"agree": 2, "disagree": 0}, "on_each_pair's_order": {"agree": 1, "disagree": 0}, "mean_difference": 0.1, "mean_absolute_difference_as_percent_of_the_mean_size": 24.7, "mean_absolute_difference_in_changes_between_members_as_percent_of_their_mean_size": 15.4}, "RPBE against r²SCAN+rVV10": {"on_each_member's_sign": {"agree": 0, "disagree": 2}, "on_each_pair's_order": {"agree": 1, "disagree": 0}, "mean_difference": 1.35, "mean_absolute_difference_as_percent_of_the_mean_size": 333.3, "mean_absolute_difference_in_changes_between_members_as_percent_of_their_mean_size": 76.9}, "ωB97M-V on a cluster against r²SCAN+rVV10": {"on_each_member's_sign": {"agree": 2, "disagree": 0}, "on_each_pair's_order": {"agree": 1, "disagree": 0}, "mean_difference": -0.155, "mean_absolute_difference_as_percent_of_the_mean_size": 38.3, "mean_absolute_difference_in_changes_between_members_as_percent_of_their_mean_size": 17.9}}}, {"quantity": "the adsorption energy, in eV", "methods_and_checks": ["Plane-wave PAW DFT on slabs in the DFT code, with no zero-point terms. A learned potential proposed the structures, r²SCAN+rVV10 converged them, and any other method is a single point on those. This sort of step missed our check against measurements. Against 3 measured activation energies of hydrides' and HCl's sticking on Si(001) and Ge(001), with zero-point terms added and the lowest of our mechanisms for each, r²SCAN+rVV10 was off by 0.33 eV on average (98% of their mean size), and too low in each. On the same structures the error was 0.26 eV (77%) in HSE06-D3(BJ), 0.21 eV (62%) in rev-vdW-DF2, 0.19 eV (57%) in RPBE. An apparent activation energy of sticking is only a rough measure of the saddle's energy from the gas. RPBE has no dispersion term, so can put a state that dispersion binds, as it does a large adsorbed molecule, far too high. The methods' agreement is therefore also counted without it. A value “on a cluster” is a hybrid's on the slab, corrected to the named method on a cluster that is cut from it, and so isn't independent of that hybrid's."], "members": [{"member": "Cl", "note": "Its own record lists a doubt.", "r²SCAN+rVV10": -1.06, "HSE06-D3(BJ)": -1.22, "rev-vdW-DF2": -0.97, "RPBE": 0.09, "ωB97M-V on a cluster": -1.16}, {"member": "H", "note": "Its own record lists a doubt.", "r²SCAN+rVV10": -0.52, "HSE06-D3(BJ)": -0.72, "rev-vdW-DF2": -0.47, "RPBE": 0.17, "ωB97M-V on a cluster": -0.66}], "agreement": {"margin": 0.03, "all methods but RPBE and ωB97M-V on a cluster": {"on_each_member's_sign": {"agree": 2, "disagree": 0}, "on_each_pair's_order": {"agree": 1, "disagree": 0}}, "all methods": {"on_each_member's_sign": {"agree": 0, "disagree": 2}, "on_each_pair's_order": {"agree": 1, "disagree": 0}}, "HSE06-D3(BJ) against r²SCAN+rVV10": {"on_each_member's_sign": {"agree": 2, "disagree": 0}, "on_each_pair's_order": {"agree": 1, "disagree": 0}, "mean_difference": -0.18, "mean_absolute_difference_as_percent_of_the_mean_size": 22.8, "mean_absolute_difference_in_changes_between_members_as_percent_of_their_mean_size": 7.4}, "rev-vdW-DF2 against r²SCAN+rVV10": {"on_each_member's_sign": {"agree": 2, "disagree": 0}, "on_each_pair's_order": {"agree": 1, "disagree": 0}, "mean_difference": 0.07, "mean_absolute_difference_as_percent_of_the_mean_size": 8.9, "mean_absolute_difference_in_changes_between_members_as_percent_of_their_mean_size": 7.4}, "RPBE against r²SCAN+rVV10": {"on_each_member's_sign": {"agree": 0, "disagree": 2}, "on_each_pair's_order": {"agree": 1, "disagree": 0}, "mean_difference": 0.92, "mean_absolute_difference_as_percent_of_the_mean_size": 116.5, "mean_absolute_difference_in_changes_between_members_as_percent_of_their_mean_size": 85.2}, "ωB97M-V on a cluster against r²SCAN+rVV10": {"on_each_member's_sign": {"agree": 2, "disagree": 0}, "on_each_pair's_order": {"agree": 1, "disagree": 0}, "mean_difference": -0.12, "mean_absolute_difference_as_percent_of_the_mean_size": 15.2, "mean_absolute_difference_in_changes_between_members_as_percent_of_their_mean_size": 7.4}}}, {"quantity": "the reaction energy, in eV", "methods_and_checks": ["Plane-wave PAW DFT on slabs in the DFT code, with no zero-point terms. A learned potential proposed the structures, r²SCAN+rVV10 converged them, and any other method is a single point on those. This sort of step missed our check against measurements. Against 3 measured activation energies of hydrides' and HCl's sticking on Si(001) and Ge(001), with zero-point terms added and the lowest of our mechanisms for each, r²SCAN+rVV10 was off by 0.33 eV on average (98% of their mean size), and too low in each. On the same structures the error was 0.26 eV (77%) in HSE06-D3(BJ), 0.21 eV (62%) in rev-vdW-DF2, 0.19 eV (57%) in RPBE. An apparent activation energy of sticking is only a rough measure of the saddle's energy from the gas. RPBE has no dispersion term, so can put a state that dispersion binds, as it does a large adsorbed molecule, far too high. The methods' agreement is therefore also counted without it. A value “on a cluster” is a hybrid's on the slab, corrected to the named method on a cluster that is cut from it, and so isn't independent of that hybrid's."], "members": [{"member": "Cl", "note": "Its own record lists a doubt.", "r²SCAN+rVV10": -2.32, "HSE06-D3(BJ)": -2.54, "rev-vdW-DF2": -1.91, "RPBE": -0.8}, {"member": "H", "note": "Its own record lists a doubt.", "r²SCAN+rVV10": -2.23, "HSE06-D3(BJ)": -2.5, "rev-vdW-DF2": -1.87, "RPBE": -1.04}], "agreement": {"margin": 0.03, "all methods but RPBE": {"on_each_member's_sign": {"agree": 2, "disagree": 0}, "on_each_pair's_order": {"agree": 1, "disagree": 0}}, "all methods": {"on_each_member's_sign": {"agree": 2, "disagree": 0}, "on_each_pair's_order": {"agree": 0, "disagree": 1}}, "HSE06-D3(BJ) against r²SCAN+rVV10": {"on_each_member's_sign": {"agree": 2, "disagree": 0}, "on_each_pair's_order": {"agree": 1, "disagree": 0}, "mean_difference": -0.245, "mean_absolute_difference_as_percent_of_the_mean_size": 10.8, "mean_absolute_difference_in_changes_between_members_as_percent_of_their_mean_size": 55.6}, "rev-vdW-DF2 against r²SCAN+rVV10": {"on_each_member's_sign": {"agree": 2, "disagree": 0}, "on_each_pair's_order": {"agree": 1, "disagree": 0}, "mean_difference": 0.385, "mean_absolute_difference_as_percent_of_the_mean_size": 16.9, "mean_absolute_difference_in_changes_between_members_as_percent_of_their_mean_size": 55.6}, "RPBE against r²SCAN+rVV10": {"on_each_member's_sign": {"agree": 2, "disagree": 0}, "on_each_pair's_order": {"agree": 0, "disagree": 1}, "mean_difference": 1.35, "mean_absolute_difference_as_percent_of_the_mean_size": 59.6, "mean_absolute_difference_in_changes_between_members_as_percent_of_their_mean_size": 366.7}}}]}